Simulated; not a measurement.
{"material": "amorphous SiO₂/largely crystalline HfO₂ with an oxide layer of 75% Al and 25% Ca", "family": "dipole layers between amorphous silica and largely crystalline hafnia", "design": {"dopant": "Ca", "codopant": "Al", "share": 75}, "added_cations_1e14_per_cm2": {"Al": 5.44, "Ca": 1.81}, "method": "Learned potentials made this structure. NEP89 quenched the two films, and PET-MAD relaxed them, and then, with every mass set to 25 u, melted the middle of the stack at 5000 K, held it at 3200 K for 4.5 ps, cooled it to 1400 K in 9 ps and then to 100 K, and relaxed it. r²SCAN at 500 eV (PAW, Γ point, dipole correction) then relaxed it for up to 12 steps, towards 0.12 eV/Å. Atoms tagged 0 stayed where the potentials put them, and those tagged 2 moved as one body. The undoped stacks' and crystalline oxides' values were calculated beforehand in the DFT code, with the same PAW files. A threshold shift is the vacuum step of a blank, which is the same stack with a layer of HfO₂, less this stack's.", "check_against_measurements": "This method missed its check: for six elements, differences between mean shifts were 0.32 V off, where 0.25 was allowed and predicting no change gives 0.44. That supports a large change's direction, and not its size. The other quantities are unchecked. Measured with Al alone, in other stacks: +40 mV for each 10¹⁴/cm² (Suarez-Segovia et al., IEEE Electron Device Letters), and +0.12 V for 0.56 nm of its oxide (Zheng et al., IEEE Transactions on Electron Devices, 2022). No measured shift was compared for Ca.", "limits": "There is no silicon channel, gate metal or fixed charge, and the layer was put at the interface by hand. The potentials have no explicit long-range electrostatics. PET-MAD's energies favour large dipoles more than r²SCAN's do, so it probably exaggerates differences between layers. The slab's free faces can set its gap. The melt's height is fixed by an assumed volume for each oxide, which the added thickness mostly repeats.", "note": "This is one small glass. Its step scatters from glass to glass by 0.6 to 1.2 V, depending on the layer, so only the mean of many is a prediction. A state's shares are as the DFT code divides it among the atoms, and another division would give other shares.", "zero_of_the_shifts": "The blank only adds HfO₂ to HfO₂, which should shift nothing, yet its vacuum step lies 0.26 ± 0.05 V from that of the stack with no layer, for an unknown cause. So the zero of these shifts is unsure by about that much, and those from the blank were mostly more negative than the measured ones. This layer's mean shift is negative from the blank and positive from the stack with no layer, so the calculation doesn't show which way it moves a threshold.", "threshold_shift_of_all_cells_V": {"mean": -0.211, "standard_error": 0.076, "cells": 126, "mean_from_the_stack_with_no_layer": 0.06}, "r2SCAN": {"vacuum_step_hafnia_less_silica_eV": -1.141, "slab_gap_eV": 4.313, "highest_filled_state_shares": {"Si": 0.0, "O": 0.96, "Hf": 0.02, "Al": 0.02, "Ca": 0.0}, "lowest_empty_state_shares": {"Si": 0.01, "O": 0.4, "Hf": 0.57, "Al": 0.0, "Ca": 0.02}, "threshold_shift_V": 0.179, "largest_force_left_eV_per_angstrom": 0.06, "dopants": {"Al": {"effective_coordination_number": 3.91, "oxygen_bond_angstrom": 1.759, "share_of_its_oxygens_on_Si": 0.52, "share_of_its_oxygens_on_Hf": 0.48}, "Ca": {"effective_coordination_number": 4.59, "oxygen_bond_angstrom": 2.308, "share_of_its_oxygens_on_Si": 0.4, "share_of_its_oxygens_on_Hf": 0.8}}, "Si_O_Si_bridges": 41, "oxygens_on_one_Si": 14, "O_O_bonds": 0}, "structure_from_the_learned_potentials": {"cell_angstrom": [10.5, 10.5, 28.0], "elements": "Si O Si O O Si Si O Si O O O O Si O Si O O O O Si O Si O O Si Si Si O O O O Si O O Si O O O Si O O O Si O Si O O O O O O O Si Si O O O O O O O Si Si Si O Si O O Si O O Hf Hf Hf Hf Hf O O O Hf Hf O Hf Hf O O O O O O Hf O O O O O O Hf Hf O Hf O O O O O O Hf O O O Hf O Hf O Hf Hf O O O O O Hf O Hf O O O O O Hf Hf O Hf Hf O O O O O O O O O O Al O Ca O O Al Ca O O Al Al O O O Al O Al", "tags": "1111001010010000000001011110000101010010101000101011001100011111111100112221222221112211211212121111121211121212221211212212121212211221211121221111111111111111111", "positions_angstrom": [[7.824, 5.102, 8.683], [3.176, 1.712, 11.877], [8.655, 1.056, 11.667], [9.616, 10.326, 12.009], [0.617, 8.298, 5.519], [5.634, 7.336, 8.2], [6.611, 4.374, 11.41], [6.863, 6.361, 8.649], [0.205, 9.244, 11.647], [8.092, 10.269, 7.595], [0.619, 5.64, 5.655], [5.142, 8.013, 9.565], [3.835, 1.949, 5.029], [0.667, 4.243, 6.485], [4.625, 6.351, 7.374], [8.202, 0.136, 6.001], [4.425, 3.103, 7.27], [7.179, 9.641, 5.189], [0.771, 4.534, 8.083], [8.822, 2.155, 8.229], [4.677, 1.736, 8.108], [7.482, 4.251, 10.043], [8.435, 2.931, 6.862], [2.63, 8.572, 9.267], [6.022, 5.848, 11.55], [3.871, 2.892, 10.937], [2.669, 0.288, 11.282], [1.352, 7.004, 6.115], [7.817, 1.752, 5.878], [5.42, 7.312, 5.027], [9.778, 3.491, 6.162], [0.18, 9.041, 10.029], [3.579, 0.453, 5.672], [7.387, 3.95, 12.773], [2.006, 3.444, 6.052], [3.808, 8.386, 10.35], [9.753, 10.49, 5.52], [1.272, 7.04, 7.748], [3.591, 7.126, 11.444], [5.799, 8.831, 5.594], [3.976, 9.778, 11.172], [2.869, 7.014, 5.566], [9.415, 2.451, 11.726], [7.788, 0.97, 8.644], [6.238, 1.427, 8.432], [0.658, 9.84, 6.017], [9.296, 5.833, 8.713], [2.009, 0.063, 5.462], [1.07, 6.135, 10.2], [0.725, 9.852, 7.626], [6.078, 0.045, 14.79], [8.548, 9.348, 14.219], [3.978, 0.544, 7.25], [3.627, 3.347, 5.874], [0.097, 6.487, 13.184], [1.932, 0.452, 9.822], [5.976, 8.555, 7.186], [4.214, 4.76, 5.276], [7.401, 4.099, 7.386], [3.039, 4.246, 11.013], [7.614, 7.343, 15.762], [4.015, 2.119, 9.531], [9.621, 2.186, 15.783], [0.443, 5.962, 8.752], [7.613, 0.116, 14.31], [5.367, 3.241, 11.532], [1.358, 9.6, 9.085], [9.616, 3.119, 14.523], [4.566, 9.791, 5.111], [4.319, 6.324, 5.771], [7.969, 0.697, 10.225], [1.633, 9.893, 12.169], [6.768, 4.341, 21.441], [9.356, 2.588, 22.54], [4.105, 9.59, 22.532], [5.671, 6.555, 15.591], [9.358, 9.588, 22.537], [8.209, 0.841, 22.965], [5.359, 6.089, 20.956], [2.637, 6.09, 21.152], [1.522, 4.341, 21.443], [5.051, 6.067, 18.915], [3.957, 4.38, 19.099], [2.599, 4.622, 17.379], [9.355, 6.087, 22.539], [5.399, 4.344, 22.916], [9.311, 7.888, 19.274], [8.973, 5.647, 17.842], [0.149, 7.843, 22.906], [3.918, 7.835, 18.885], [6.554, 4.684, 15.554], [1.522, 7.841, 21.436], [6.541, 4.31, 19.229], [8.207, 4.341, 22.967], [3.24, 0.284, 15.447], [0.148, 4.336, 22.913], [4.445, 5.469, 13.895], [1.309, 0.707, 19.172], [4.41, 9.263, 14.975], [2.35, 0.793, 17.104], [3.132, 2.646, 17.511], [6.771, 7.836, 21.437], [1.114, 4.441, 19.078], [2.634, 2.593, 21.156], [6.373, 0.9, 19.314], [1.553, 6.436, 17.447], [2.259, 4.602, 15.47], [0.11, 2.583, 20.957], [4.833, 2.493, 18.823], [7.889, 6.087, 21.146], [6.483, 7.809, 19.37], [5.356, 2.599, 20.956], [6.772, 0.841, 21.438], [2.634, 9.591, 21.144], [0.033, 9.554, 18.732], [5.398, 0.842, 22.904], [7.58, 0.977, 17.644], [5.289, 9.447, 18.73], [8.208, 7.834, 22.965], [6.195, 2.553, 17.316], [7.884, 2.592, 21.151], [2.958, 7.844, 22.963], [8.856, 2.873, 17.124], [4.105, 2.592, 22.542], [1.309, 7.906, 19.378], [1.519, 0.84, 21.438], [4.054, 0.508, 18.37], [2.958, 0.839, 22.963], [9.572, 8.697, 16.918], [0.107, 9.592, 20.952], [5.399, 7.841, 22.908], [7.939, 7.713, 17.813], [7.398, 4.365, 17.352], [2.958, 4.344, 22.973], [4.107, 6.091, 22.542], [0.089, 6.223, 18.869], [5.358, 9.586, 20.949], [9.172, 0.588, 18.678], [4.186, 5.81, 16.968], [6.492, 6.224, 17.539], [0.114, 6.086, 20.959], [3.207, 7.594, 14.965], [0.148, 0.836, 22.911], [7.881, 9.588, 21.155], [1.724, 6.019, 13.021], [0.505, 1.646, 16.435], [2.779, 5.95, 14.512], [7.028, 9.6, 17.601], [5.604, 3.309, 14.076], [10.44, 7.81, 12.267], [5.566, 7.823, 13.822], [2.422, 7.887, 17.941], [10.488, 2.468, 18.769], [5.011, 8.528, 16.666], [8.393, 1.025, 15.576], [9.143, 8.116, 15.265], [4.985, 6.655, 12.642], [7.585, 1.008, 12.936], [9.799, 5.247, 12.618], [1.708, 9.371, 17.37], [9.149, 3.689, 12.926], [10.301, 6.96, 14.68], [2.301, 5.765, 11.32]]}, "structure_after_r2SCAN": {"cell_angstrom": [10.5, 10.5, 28.0], "elements": "Si O Si O O Si Si O Si O O O O Si O Si O O O O Si O Si O O Si Si Si O O O O Si O O Si O O O Si O O O Si O Si O O O O O O O Si Si O O O O O O O Si Si Si O Si O O Si O O Hf Hf Hf Hf Hf O O O Hf Hf O Hf Hf O O O O O O Hf O O O O O O Hf Hf O Hf O O O O O O Hf O O O Hf O Hf O Hf Hf O O O O O Hf O Hf O O O O O Hf Hf O Hf Hf O O O O O O O O O O Al O Ca O O Al Ca O O Al Al O O O Al O Al", "tags": "1111001010010000000001011110000101010010101000101011001100011111111100112221222221112211211212121111121211121212221211212212121212211221211121221111111111111111111", "positions_angstrom": [[7.8, 5.088, 8.68], [3.113, 1.661, 11.873], [8.518, 0.947, 11.672], [9.502, 10.257, 12.098], [0.617, 8.298, 5.519], [5.634, 7.336, 8.2], [6.492, 4.324, 11.348], [6.863, 6.361, 8.649], [0.097, 9.206, 11.65], [8.092, 10.269, 7.595], [0.619, 5.64, 5.655], [5.07, 7.982, 9.556], [3.835, 1.949, 5.029], [0.667, 4.243, 6.485], [4.625, 6.351, 7.374], [8.202, 0.136, 6.001], [4.425, 3.103, 7.27], [7.179, 9.641, 5.189], [0.771, 4.534, 8.083], [8.822, 2.155, 8.229], [4.677, 1.736, 8.108], [7.42, 4.221, 10.02], [8.435, 2.931, 6.862], [2.552, 8.562, 9.263], [5.872, 5.782, 11.462], [3.753, 2.836, 10.886], [2.592, 0.229, 11.296], [1.352, 7.004, 6.115], [7.817, 1.752, 5.878], [5.42, 7.312, 5.027], [9.778, 3.491, 6.162], [0.084, 9.073, 10.024], [3.579, 0.453, 5.672], [7.208, 3.872, 12.726], [2.006, 3.444, 6.052], [3.723, 8.328, 10.332], [9.753, 10.49, 5.52], [1.272, 7.04, 7.748], [3.439, 7.045, 11.378], [5.799, 8.831, 5.594], [3.885, 9.704, 11.192], [2.869, 7.014, 5.566], [9.246, 2.354, 11.727], [7.788, 0.97, 8.644], [6.238, 1.427, 8.432], [0.658, 9.84, 6.017], [9.265, 5.813, 8.668], [2.009, 0.063, 5.462], [0.963, 6.156, 10.174], [0.725, 9.852, 7.626], [5.704, -0.116, 14.61], [8.115, 9.085, 14.079], [3.978, 0.544, 7.25], [3.627, 3.347, 5.874], [-0.114, 6.394, 13.087], [1.868, 0.439, 9.844], [5.976, 8.555, 7.186], [4.214, 4.76, 5.276], [7.401, 4.099, 7.386], [2.897, 4.174, 10.949], [7.267, 7.032, 15.639], [3.935, 2.054, 9.498], [9.228, 1.949, 15.684], [0.402, 5.966, 8.714], [7.256, -0.097, 14.171], [5.255, 3.188, 11.439], [1.293, 9.598, 9.099], [9.283, 2.959, 14.485], [4.566, 9.791, 5.111], [4.319, 6.324, 5.771], [7.942, 0.586, 10.194], [1.534, 9.847, 12.17], [6.275, 4.033, 21.296], [8.862, 2.28, 22.394], [3.612, 9.282, 22.387], [5.306, 6.284, 15.467], [8.864, 9.28, 22.392], [7.715, 0.534, 22.82], [4.866, 5.781, 20.811], [2.144, 5.782, 21.007], [1.028, 4.033, 21.298], [4.604, 5.79, 18.76], [3.511, 4.104, 18.929], [2.181, 4.331, 17.212], [8.861, 5.779, 22.394], [4.906, 4.036, 22.771], [8.87, 7.583, 19.138], [8.534, 5.346, 17.721], [-0.344, 7.535, 22.76], [3.466, 7.546, 18.698], [6.17, 4.392, 15.432], [1.028, 7.533, 21.291], [6.076, 4.005, 19.094], [7.714, 4.033, 22.822], [2.859, 0.004, 15.314], [-0.345, 4.028, 22.768], [4.183, 5.26, 13.739], [0.87, 0.396, 19.044], [4.081, 9.02, 14.861], [1.939, 0.492, 16.953], [2.688, 2.352, 17.382], [6.277, 7.528, 21.292], [0.671, 4.138, 18.941], [2.141, 2.285, 21.01], [5.924, 0.615, 19.17], [1.116, 6.124, 17.297], [1.924, 4.322, 15.287], [-0.383, 2.275, 20.812], [4.393, 2.209, 18.672], [7.396, 5.779, 21.0], [6.022, 7.512, 19.22], [4.862, 2.291, 20.811], [6.278, 0.533, 21.292], [2.141, 9.284, 20.999], [-0.412, 9.265, 18.592], [4.904, 0.534, 22.759], [7.16, 0.695, 17.53], [4.854, 9.156, 18.574], [7.715, 7.526, 22.82], [5.766, 2.262, 17.173], [7.391, 2.285, 21.006], [2.465, 7.537, 22.818], [8.444, 2.595, 17.024], [3.612, 2.284, 22.397], [0.859, 7.602, 19.222], [1.026, 0.533, 21.293], [3.619, 0.214, 18.223], [2.465, 0.531, 22.818], [9.139, 8.463, 16.8], [-0.386, 9.284, 20.807], [4.906, 7.533, 22.763], [7.514, 7.425, 17.69], [6.967, 4.071, 17.232], [2.464, 4.036, 22.828], [3.613, 5.783, 22.396], [-0.349, 5.908, 18.726], [4.864, 9.279, 20.804], [8.74, 0.309, 18.565], [3.777, 5.52, 16.802], [6.073, 5.931, 17.409], [-0.379, 5.778, 20.814], [2.922, 7.326, 14.87], [-0.345, 0.528, 22.766], [7.388, 9.28, 21.01], [1.497, 5.88, 12.932], [0.099, 1.367, 16.317], [2.518, 5.684, 14.407], [6.629, 9.323, 17.486], [5.446, 2.973, 13.894], [10.328, 7.748, 12.21], [5.28, 7.633, 13.756], [1.958, 7.591, 17.785], [10.086, 2.163, 18.634], [4.672, 8.271, 16.543], [8.019, 0.788, 15.439], [8.748, 7.881, 15.145], [4.774, 6.49, 12.551], [7.334, 0.859, 12.835], [9.583, 5.159, 12.509], [1.27, 9.081, 17.221], [8.952, 3.608, 12.89], [10.003, 6.823, 14.574], [2.155, 5.689, 11.273]]}, "run_times": ["melt and quench of 2 cells with the learned potential PET-MAD, 64 runs (163 atoms): 1,989 to 5,285 s each on 4 vCPUs (AMD EPYC, Intel Xeon).", "r²SCAN relaxation, 127 runs (163 atoms): 100 to 832 s each on 16 vCPUs (AMD EPYC, Intel Xeon).", "HSE06 single point, 4 runs (163 atoms): 403 to 799 s each on 16 vCPUs (AMD EPYC, Intel Xeon)."]}